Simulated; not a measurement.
{"what": "the P 2p, O 1s and Ge 2p XPS lines at a defect", "defect": "a dangling bond on Si, backed by two Ge and one O", "passivant": "P in place of the Si", "place": "0.4 Å into the Si₀.₇₅Ge₀.₂₅ from interface 4, the lower (001) face of Si₀.₇₅Ge₀.₂₅ under SiO₂", "stack": "HfO₂/SiO₂ on Si₀.₇₅Ge₀.₂₅(001)", "series": ["XPS lines: one dangling bond's passivants (at H114, a dangling bond on Si, backed by two Ge and one O) in a stack of HfO₂/SiO₂ on Si₀.₇₅Ge₀.₂₅(001), by the passivant", "XPS lines: P in place of the Si on the dangling bonds in a stack of HfO₂/SiO₂ on Si₀.₇₅Ge₀.₂₅(001)", "XPS lines: P in place of the X (X is the site's own atom), at the dangling bond that H114 leaves in a stack of HfO₂/SiO₂ on Si(001), and in stacks of the same bonding, by the channel's share of Ge"], "model": "The clean cell has 289 atoms and is 10.9 × 10.9 Å in the plane. It repeats 16 Å of Si₀.₇₅Ge₀.₂₅, 6 Å of amorphous SiO₂, 10 Å of amorphous HfO₂ and 6 Å of amorphous SiO₂, with no vacuum. The cell is a periodic stack of 16 Å of Si₀.₇₅Ge₀.₂₅(001), at Si's r²SCAN lattice in the plane, and 10 Å of amorphous HfO₂, of about 9.5 g/cm³, with 6 Å of amorphous SiO₂ between them on each side. The alloy is ordered, and its outermost plane on each face is all Si. The channel's two faces have 24 Si–O and 4 Si–H bonds, and 2 Si–Si between their own atoms. The film has just enough oxygen to close every shell. The learned potentials NEP89 and PET-MAD melted the film and cooled it over about 160 ps, with restraints that kept the faces' chosen bonds, the layers and a small dipole, and kept it from crystallising. It was chosen from several such quenches for a clean gap and a weak field in the channel, in r²SCAN, as HfO₂/SiO₂ on Si(001), whose elements were then changed. r²SCAN made and undid 12 defects in it, to let it settle, and relaxed its atoms and its period. A real interface has many local structures, and this is only one model.", "method": "XPS binding energies by ΔSCF in VASP 6.6.1, with plane waves to 420 eV and PAW potentials, in the screened hybrid HSE06, the meta-GGA r²SCAN and the GGA PBEsol, each self-consistent. A binding energy is the total energy with one core electron taken from one atom, less the ground state's, with the atoms held. The valence electrons relax about the hole. The hole is spherical and has no spin, and the other core electrons are frozen, so there are no multiplets, spin–orbit splittings, satellites or widths. The structures were relaxed beforehand in our DFT code's HSE06. The runs have the one k-point (¼, ¼, ¼). The electron leaves the cell, and the hole's periodic images are removed by this study's own solution of Komsa and Pasquarello's model, with the layers' calculated optical permittivities. That leaves a lone hole at its nearest interface, with the thick layer on each side going on for ever, and with any layer of under 8.5 Å between them as it is. No layer has free carriers. The defect has the lowest form that a search found near its site, from starts that were built by rule or proposed by learned potentials. It's named as it was built, and its bonds show what it became. Only a few of the added and near atoms have a hole. Most near ones were picked for a bond to an added atom or for the largest change of their potential in our DFT code, so they aren't typical. Each charge has the spin that a search for lower electronic states found in our DFT code, and keeps it with the hole. Of the charges that stayed at the defect, those given are up to three that HSE06 has lowest as the Fermi level crosses the gap of Si₀.₇₅Ge₀.₂₅, with the one at its top, and the neutral one of a bare O vacancy. None under −4 was tried, and those over +4 only for some impurities and added protons. The defect's own images are removed by that model too, with static permittivities, and its cell is lined up with the clean stack at the far atoms. The PAW files are Ge_d_GW, H, Hf_sv_GW, O, P_GW and Si_GW. VASP's warning from BRMIX comes once, as a charged cell's run starts from neutral atoms' densities, and is harmless there. Where mixing didn't settle, a run went on by direct minimisation, and any error from FEXCP is that first try's.", "known_errors": "Against measurements, this study's HSE06 values (r²SCAN's at metals) were off on average by 0.32 eV (28.4%) in 55 shifts of atoms at interfaces or defects (with the right sign in 50 of the 51 of 0.3 eV or more), 0.33 eV (12.1%) in 16 shifts between layers (with the right sign in 16 of the 16 of 0.3 eV or more) and 0.42 eV (42% of a typical shift of 1 eV) in 38 lines counted from another element's or from a metal's Fermi level. Our marks are 25% with nine right signs in ten for each of the first two groups, and 0.5 eV for the third. By those, the first misses. Without GeO₂'s values, whose miss led us to change Ge's PAW file, the first group was 0.29 eV (26.6%) off, and the first misses. 49 more measured values have no calculated one. A measured peak's assignment to a bonding is itself often inferred, and some were measured on another shell, as Ga's and Ge's 3d. Of the shifts in the first two groups, O's 12 were 0.50 eV (32.1%) off; Ge's 5 were 0.70 eV (39%) off, too small. As a test of the frozen core, HSE06's shifts between gas molecules were set against all-electron ΔSCF in PySCF: P 2p was, on average over 2 shifts, 0.44 eV (8%) too large; O 1s was, on average over 15 shifts, 0.02 eV (1%) off; Ge 2p was, on average over 4 shifts, 0.04 eV (1%) too large. In r²SCAN, a cell of twice the area moved six shifts in three clean stacks by up to 0.04 eV (4% of a shift of 1 eV), and a 4 × 4 mesh of k-points by up to 0.01. A shift between two layers includes this model's interface dipole. Its error can only be judged from the band offsets, which have the functional's own error too. In our DFT code's HSE06 its barrier for holes from amorphous HfO₂ into amorphous SiO₂, as a mean over its interfaces, is 0.54 eV (53%) under the median of 2 laboratories' measurements. Over this study's defects the size checks average 0.02, 0.03 and 0.07 eV at charges 0, ±1 and ±2 (about 9, 3 and 6% of the initial-state changes), though far-reaching forms have none. At ±3 and ±4, where few have one, the correction for the defect's images averages 0.4 eV (25%). No higher charge has one, so those are the least sure. ", "notes": ["A hole and its periodic images can pull an empty level under the filled ones, and the lowest state then has electrons in that level, which sudden photoemission need not put there. Where that happened or was likely, or the run didn't settle, the value is instead that of the state which direct minimisation reaches from the ground state's orbitals, with no empty bands, of which VASP warns. That is so in r²SCAN and PBEsol for O212 in the clean stack, O247 in the clean stack and O142 in the clean stack."], "conventions": "A shift is positive where the binding energy is higher, and counts from a layer's mean line in the clean stack: O 1s from that of the amorphous SiO₂ between interfaces 1 and 2 and Ge 2p from that of the Si₀.₇₅Ge₀.₂₅. A mean line is that of the layer's regular inner atoms, with their mean initial state and the mean screening of up to three of them. A shift's initial-state part is that of the core's Kohn–Sham level in the ground state, and its final-state part is the rest, which comes from how the hole is screened. Each binding energy is calculated as a difference from the same line in a gas, and put on an absolute scale by the measured P 2p₃/₂ at 136.87 eV in PH₃ (as given in Perry, J. Am. Chem. Soc., 97, 4899, 1975, on an old scale that is probably about 0.2 eV low) and O 1s at 539.9 eV in H₂O (as given in Huang, J. Chem. Theory Comput., 20, 7990, 2024). A shift uses no measured value. The valence edge of Si₀.₇₅Ge₀.₂₅ is its bulk's, at the layer's middle in the clean stack, in each functional's own bands, and a crystal's includes spin–orbit coupling. Its distance from this cell's last filled level is our DFT code's, with r²SCAN's for PBEsol. A measurement from the Fermi level is higher by that level's height over the edge. An IAO charge is an atom's charge in our DFT code's intrinsic atomic orbitals, in HSE06, without the hole. Atoms keep their numbers in the clean stack. A depth counts from the plane that divides two layers, which an interface's own atoms can lie on either side of. Interface 1 is the upper (001) face of Si₀.₇₅Ge₀.₂₅ under SiO₂. Interface 2 is the first interface of SiO₂ with HfO₂. Interface 3 is the second interface of SiO₂ with HfO₂. Interface 4 is the lower (001) face of Si₀.₇₅Ge₀.₂₅ under SiO₂. Added atoms follow the last. A change is an atom's binding energy with the defect, less its own in the clean stack. Places in Å count from the defect's centre, with z across the layers.", "mean_lines_of_the_clean_stack": [{"line": "Ge 2p", "layer": "Si₀.₇₅Ge₀.₂₅", "inner_atoms": 16, "of_which_a_hole_counts_in_the_mean": 1, "shift_eV": "the zero", "Ge 2p binding energy from the valence edge of Si₀.₇₅Ge₀.₂₅, less that of gaseous GeH₄ from the vacuum, eV": {"HSE06": -7.98, "r²SCAN": -7.84, "PBEsol": -7.61}, "standard_deviation_of_their_initial_state_shifts_in_PBEsol_eV": 0.04, "slope_of_the_layer's_initial_state_shifts_along_z_in_PBEsol_eV_per_nm": 0.04, "part of the line that is screening by the other layers, in the continuum model, eV": 0.02}, {"line": "O 1s", "layer": "amorphous SiO₂ between interfaces 1 and 2", "inner_atoms": 14, "of_which_a_hole_counts_in_the_mean": 3, "shift_eV": "the zero", "O 1s binding energy from the valence edge of Si₀.₇₅Ge₀.₂₅, eV": {"HSE06": 532.23, "r²SCAN": 532.53, "PBEsol": 532.67}, "standard_deviation_of_their_initial_state_shifts_in_PBEsol_eV": 0.16, "slope_of_the_layer's_initial_state_shifts_along_z_in_PBEsol_eV_per_nm": -0.34, "part of the line that is screening by the other layers, in the continuum model, eV": -0.55}, {"line": "O 1s", "layer": "amorphous HfO₂", "inner_atoms": 27, "of_which_a_hole_counts_in_the_mean": 3, "shift_eV": {"HSE06": -1.34, "r²SCAN": -1.39, "PBEsol": -1.31}, "O 1s binding energy from the valence edge of Si₀.₇₅Ge₀.₂₅, eV": {"HSE06": 530.89, "r²SCAN": 531.14, "PBEsol": 531.36}, "standard_deviation_of_their_initial_state_shifts_in_PBEsol_eV": 0.23, "slope_of_the_layer's_initial_state_shifts_along_z_in_PBEsol_eV_per_nm": 0.02, "part of the line that is screening by the other layers, in the continuum model, eV": 0.01}, {"line": "O 1s", "layer": "amorphous SiO₂ between interfaces 3 and 4", "inner_atoms": 16, "of_which_a_hole_counts_in_the_mean": 3, "shift_eV": {"HSE06": 0.05, "r²SCAN": 0.04, "PBEsol": 0.03}, "O 1s binding energy from the valence edge of Si₀.₇₅Ge₀.₂₅, eV": {"HSE06": 532.28, "r²SCAN": 532.57, "PBEsol": 532.7}, "standard_deviation_of_their_initial_state_shifts_in_PBEsol_eV": 0.33, "slope_of_the_layer's_initial_state_shifts_along_z_in_PBEsol_eV_per_nm": -0.11, "part of the line that is screening by the other layers, in the continuum model, eV": -0.55}], "the_same_atoms_in_the_clean_stack": [{"atom": "O110", "place": "0.1 Å into the amorphous SiO₂ from interface 4", "bonds_angstrom": {"Si4": 1.632, "Si3": 1.632}, "bond_angles_degrees": [145], "iao_charge": -0.9, "O 1s shift, eV": {"HSE06": -1.19, "r²SCAN": -1.17, "PBEsol": -1.14}, "parts_of_PBEsol's_shift_eV": {"initial_state": -0.15, "final_state": -0.99}}, {"atom": "Ge15", "place": "1.8 Å into the Si₀.₇₅Ge₀.₂₅ from interface 4", "bonds_angstrom": {"Si7": 2.359, "Si4": 2.364, "Si20": 2.377, "Ge23": 2.428}, "iao_charge": -0.21, "Ge 2p shift, eV": {"HSE06": -0.08, "r²SCAN": -0.08, "PBEsol": -0.07}, "parts_of_PBEsol's_shift_eV": {"initial_state": -0.14, "final_state": 0.07}}], "with_the_defect": [{"charge": "0", "net_spin_moment_mu_B": 0, "Fermi levels at which our DFT code's HSE06 has it lowest of the charges that stayed at the defect, in eV over the valence edge of Si₀.₇₅Ge₀.₂₅ where that layer comes nearest, in a gap of 0.91 eV": [0.0, 0.91], "place": "0.3 Å into the Si₀.₇₅Ge₀.₂₅ from interface 4", "new_bonds_angstrom": {"Ge10–P290": 2.36, "Ge15–P290": 2.36, "O110–P290": 1.63}, "atoms_with_a_hole": [{"atom": "P290", "which": "added", "place": "0.3 Å into the Si₀.₇₅Ge₀.₂₅ from interface 4", "bonds_angstrom": {"O110": 1.628, "Ge10": 2.358, "Ge15": 2.363}, "bond_angles_degrees": [98, 100, 105], "iao_charge": 0.41, "P 2p₃/₂ binding energy from the valence edge of Si₀.₇₅Ge₀.₂₅, eV": {"HSE06": 129.79, "r²SCAN": 129.97, "PBEsol": 130.12}}, {"atom": "O110", "which": "bonded to the added P", "place": "at interface 4", "bonds_angstrom": {"P290": 1.628, "Si3": 1.644}, "bond_angles_degrees": [151], "iao_charge": -0.85, "O 1s shift, eV": {"HSE06": -1.04, "r²SCAN": -1.01, "PBEsol": -0.96}, "parts_of_PBEsol's_shift_eV": {"initial_state": 0.26, "final_state": -1.22}, "change_eV": {"HSE06": 0.15, "r²SCAN": 0.17, "PBEsol": 0.18}, "parts_of_PBEsol's_change_eV": {"initial_state": 0.41, "final_state": -0.23}}, {"atom": "Ge15", "which": "bonded to the added P", "place": "1.7 Å into the Si₀.₇₅Ge₀.₂₅ from interface 4", "bonds_angstrom": {"P290": 2.363, "Si20": 2.382, "Si7": 2.383, "Ge23": 2.436}, "iao_charge": -0.09, "Ge 2p shift, eV": {"HSE06": 0.07, "r²SCAN": 0.06, "PBEsol": 0.05}, "parts_of_PBEsol's_shift_eV": {"initial_state": -0.01, "final_state": 0.06}, "change_eV": {"HSE06": 0.15, "r²SCAN": 0.14, "PBEsol": 0.12}, "parts_of_PBEsol's_change_eV": {"initial_state": 0.13, "final_state": -0.01}}], "near_atoms_angstrom": {"P290": [0.0, 0.0, 0.0], "O110": [-1.16, -1.11, -0.3], "Ge10": [-1.27, 1.41, 1.4], "Ge15": [1.37, -1.24, 1.47], "Si3": [-2.11, -2.36, 0.16], "Si19": [-2.63, 0.05, 2.84], "Si7": [3.02, -2.45, 0.26], "Si18": [0.16, 2.79, 2.79], "Si20": [0.17, -2.66, 2.97], "Ge23": [2.85, 0.16, 2.81], "Si1": [-2.52, 3.12, 0.18], "O115": [2.92, 2.58, -1.09], "O155": [-1.78, -1.44, -3.35], "O113": [-2.31, -3.15, -1.25], "O117": [2.65, -3.08, -1.2], "Si11": [-3.9, -1.32, 1.35], "O108": [4.15, -1.31, 0.02]}, "PBEsol's initial-state changes of the near atoms' lines, with no hole, eV": {"O110 1s": 0.41, "Ge10 2p": 0.12, "Ge15 2p": 0.13, "Si3 2p": 0.1, "Si19 2p": -0.02, "Si7 2p": 0.04, "Si18 2p": 0.01, "Si20 2p": -0.01, "Ge23 2p": 0.01, "Si1 2p": 0.04, "O115 1s": -0.03, "O155 1s": 0.0, "O113 1s": 0.04, "O117 1s": 0.0, "Si11 2p": 0.03, "O108 1s": 0.02}}], "agreement_of_the_functionals_on_the_changes": {"margin": 0.1, "all methods": {"on_each_atom's_sign": {"agree": 2, "disagree": 0}, "on_each_pair's_order": {"agree": 0, "disagree": 0, "too_close_to_tell": 1}}, "r²SCAN against HSE06": {"on_each_atom's_sign": {"agree": 2, "disagree": 0}, "on_each_pair's_order": {"agree": 0, "disagree": 0, "too_close_to_tell": 1}, "mean_difference": 0.005, "mean_absolute_difference_as_percent_of_the_mean_size": 10.0, "mean_absolute_difference_in_changes_between_atoms_as_percent_of_their_mean_size": null}, "PBEsol against HSE06": {"on_each_atom's_sign": {"agree": 2, "disagree": 0}, "on_each_pair's_order": {"agree": 0, "disagree": 0, "too_close_to_tell": 1}, "mean_difference": 0.0, "mean_absolute_difference_as_percent_of_the_mean_size": 20.0, "mean_absolute_difference_in_changes_between_atoms_as_percent_of_their_mean_size": null}}, "median minutes for one hole on 32 CPUs, with each functional starting from the last one's orbitals": {"PBEsol": 12.3, "r²SCAN": 11.9, "HSE06": 81.7}, "run_times": ["single points of the ground state in VASP, in PBEsol, then r²SCAN, then HSE06, 2 runs (288 to 289 atoms): 5,301 to 6,319 s each on 32 vCPUs (AMD EPYC).", "single points with a core hole in VASP, in PBEsol, then r²SCAN, then HSE06, 15 runs (288 to 289 atoms): 3,766 to 10,759 s each on 32 vCPUs (AMD EPYC, Intel Xeon).", "single points with a core hole and no empty bands in VASP, from PBEsol's ground state, in PBEsol, then r²SCAN, 3 runs (289 atoms): 1,570 to 3,064 s each on 32 vCPUs (AMD EPYC, Intel Xeon)."]}